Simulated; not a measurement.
{"formula": "HfTi2Ni3PdAs4", "space_group": "Pm", "property": "orbital make-up of the electronic states", "method": {"name": "r²SCAN, with Löwdin's projections of the states", "program": "our DFT code", "known_error": "In our tests on 61 crystals, our DFT code and VASP agreed within 0.05 eV on a centre and 1 point on a share nine times in ten, but another choice of orbitals often changes a share by 10 to 60% of itself, and typically moves a centre by 0.1 eV, or by 0.3 for an early metal's d and 0.7 for a metal's p."}, "notes": ["Our DFT code projects the states on free atoms' orbitals, made orthogonal by Löwdin's method, and our own script averages over energy, so counts and shares are approximate.", "A shell's centre is the mean energy of the middle 80% of its filled states, over all its element's atoms, and its marks are the means around their 10% and 90% points. Its count includes its share of the bonds, so a formally empty shell has one too.", "Energies are from the Fermi level, and states are counted down to −12 eV, or −17 for Hf 5d, Ti 3d, As 4s and As 4p. A shell may have gaps between its marks, so its centre is a mean and needn't be a level. Weight in a distant band can pull a mark far out, and the centre too.", "Densities of states are of both spins, and are converged to about 5%, except beside narrow peaks and in dips. Those at the Fermi level are averaged over about 0.1 eV, so beside a steep edge they take in its tail.", "The rest of the states lies in shells that aren't named, such as most elements' outer s, or in no orbital, as between the atoms. Most metals' empty p shells aren't projected on, so their neighbours' counts and shares take in part of that weight.", "These states are calculated without spin–orbit coupling, which would split Hf 5d."], "caution": "The crystal's structure or ground state is in some doubt; see the notes after the results.", "values": {"filled_shells": {"Hf 5d": {"electrons_per_atom": 3.2, "centre_eV": -3.31, "lower_mark_eV": null, "upper_mark_eV": -0.7}, "Ti 3d": {"electrons_per_atom": 2.9, "centre_eV": -2.3, "lower_mark_eV": -6.2, "upper_mark_eV": -0.5}, "Ni 3d": {"electrons_per_atom": 8.9, "centre_eV": -2.27, "lower_mark_eV": -4.1, "upper_mark_eV": -1.0}, "Pd 4d": {"electrons_per_atom": 9.1, "centre_eV": -4.26, "lower_mark_eV": -6.0, "upper_mark_eV": -2.0}, "As 4s": {"electrons_per_atom": 1.6, "centre_eV": -12.23, "lower_mark_eV": -13.2, "upper_mark_eV": -7.9}, "As 4p": {"electrons_per_atom": 3.8, "centre_eV": -4.43, "lower_mark_eV": -6.6, "upper_mark_eV": -1.4}}, "states_at_the_fermi_level_per_eV_per_atom": 0.19, "mean_states_per_eV_per_atom_in_ranges_from_the_fermi_level": {"−1.5 to 0 eV": 0.67, "−0.3 to 0 eV": 0.18, "0 to 0.3 eV": 0.58, "0 to 1.5 eV": 0.71}, "shares_at_the_fermi_level_percent": {"Ti 3d": 44, "Ni 3d": 23, "As 4p": 12, "Hf 5d": 12, "Pd 4d": 4, "As 4s": 1, "the rest": 5}, "states_at_the_fermi_level_per_eV_per_atom_of_its_element": {"Hf 5d": 0.24, "Ti 3d": 0.45, "Ni 3d": 0.16, "Pd 4d": 0.084, "As 4s": 0.004, "As 4p": 0.062}}, "structure": {"cell": {"a": 6.295, "b": 3.729, "c": 7.221, "beta": 91.07}, "sites": [["Hf", "1a", 0, 0, 0], ["Ti", "1a", 0.4936, 0, 0.1408], ["Ti", "1b", 0.9308, 0.5, 0.6317], ["Ni", "1a", 0.0904, 0, 0.381], ["Ni", "1a", 0.5923, 0, 0.7627], ["Ni", "1b", 0.3082, 0.5, 0.8814], ["Pd", "1b", 0.8252, 0.5, 0.2584], ["As", "1a", 0.224, 0, 0.6835], ["As", "1a", 0.6845, 0, 0.4563], ["As", "1b", 0.2334, 0.5, 0.2172], ["As", "1b", 0.69, 0.5, 0.9298]], "relaxed_in": "r²SCAN", "starting_structure": "a calculated one from the Open Quantum Materials Database"}, "ground_state": {"method": "r²SCAN", "program": "our DFT code", "energy_above_hull_meV_per_atom": 33, "magnetic_order": "none"}, "notes_on_the_results": {"notes": ["Part of Hf 5d lies far down, among the s bands, which pull its lower mark down to −8.7 eV, so that isn't given as a value.", "Within 1.5 eV of the Fermi level the density of states, per eV and atom and averaged over about 0.1 eV, is highest (1.05) at +1.40 eV. Within 1.5 eV of the Fermi level it is lowest (0.17) at −0.05 eV.", "The remaining notes are on the crystal's structure and ground state.", "The ground state's bands, in r²SCAN, touch or overlap only slightly, and that functional can close a real gap."]}, "run_times": {"this_property": ["Our DFT code, r²SCAN single point with density of states (11 atoms, 300 k-points, 1,782-point k-mesh for the density of states): 2.5 min on 16 vCPUs (Intel Xeon)."]}}